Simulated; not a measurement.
{"formula": "BaNdFe2O5", "space_group": "P4/mmm", "property": "Bader charges", "method": {"name": "r²SCAN+U (U = 2.5 eV on Fe), with Bader's analysis of the density", "program": "our DFT code", "known_error": "In our tests on ten compounds of lanthanides with 4f in the core, our DFT code's charge on the lanthanide was 0.03 to 0.08 e higher than VASP's, and no other element's differed by more."}, "notes": ["A Bader charge is not an oxidation state: in a salt it's usually smaller, and in an alloy it also counts how the atoms share the space.", "Our own script averages the atoms' charges, and gives any maximum of the density on a bond between two like atoms of a non-metal or metalloid to those atoms.", "The remaining notes are on the crystal's structure and ground state.", "A real form can lie above another if it is made at high pressure or temperature. DFT can also misrank two forms, as r²SCAN puts rutile above anatase, and hcp Co above bcc.", "Nd is calculated as trivalent, with its 4f electrons held in the core, so their moment and levels are left out. Its PAW file is pslibrary's, regenerated with an added f projector that was set by agreement with VASP.", "In our tests on oxides, the gap in r²SCAN with a U missed measured ones by 0.5 eV on average, and was about as often too wide as too narrow.", "r²SCAN+U can choose the wrong magnetic order, or give one to a crystal that really has none."], "caution": "The crystal's structure or ground state is in some doubt; see the notes after the results.", "values": {"mean_charges_e": {"Ba": 1.57, "Nd": 2.17, "Fe": 1.59, "O": -1.38}, "mean_basin_volumes_Å3": {"Ba": 21.9, "Nd": 15.5, "Fe": 9.5, "O": 12.7}}, "structure": {"cell": {"a": 3.974, "c": 7.585}, "sites": [["Ba", "1a", 0, 0, 0], ["Nd", "1b", 0, 0, 0.5], ["Fe", "2h", 0.5, 0.5, 0.2646], ["O", "1c", 0.5, 0.5, 0], ["O", "4i", 0, 0.5, 0.3014]], "relaxed_in": "r²SCAN+U (U = 2.5 eV on Fe)", "starting_structure": "a measured one from the Crystallography Open Database"}, "ground_state": {"method": "r²SCAN+U", "program": "our DFT code", "energy_above_hull_meV_per_atom": 18, "magnetic_order_without_4f_moments": "antiferromagnetic"}, "notes_on_the_results": {"notes": ["The remaining notes are on the crystal's structure and ground state.", "Another structure of this formula, one from the Materials Project in space group Pmma, lies 7 meV per atom below the crystal.", "The lowest calculated mixture of competing phases rests on the fitted energy of Fe, with which that metal's compounds are usually off by 0.1 eV for each of its atoms, and seldom by over 0.3. Alloys and other metal-rich compounds of Fe are left out in r²SCAN+U, and one of them might lower the mixture."]}, "run_times": {"this_property": ["Our DFT code, r²SCAN+U single point with Bader charges (18 atoms, 400 k-points, spin-polarised): 35 s on 16 vCPUs (AMD EPYC)."]}}